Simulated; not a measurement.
{"material": "amorphous SiO₂/largely crystalline HfO₂ with an oxide layer of 75% Ga and 25% Nd", "family": "dipole layers between amorphous silica and largely crystalline hafnia", "design": {"dopant": "Ga", "codopant": "Nd", "share": 25}, "added_cations_1e14_per_cm2": {"Ga": 5.44, "Nd": 1.81}, "method": "Learned potentials made this structure. NEP89 quenched the two films, and PET-MAD relaxed them, and then, with every mass set to 25 u, melted the middle of the stack at 5000 K, held it at 3200 K for 4.5 ps, cooled it to 1400 K in 9 ps and then to 100 K, and relaxed it. r²SCAN in our DFT code at 500 eV (PAW, Γ point, dipole correction) then relaxed it for up to 12 steps, towards 0.12 eV/Å. Atoms tagged 0 stayed where the potentials put them, and those tagged 2 moved as one body. The undoped stacks' and crystalline oxides' values were calculated beforehand in our DFT code, with the same PAW files. A threshold shift is the vacuum step of a blank, which is the same stack with a layer of HfO₂, less this stack's. The learned potential is poor for open 4f shells, so it melted La in place of Nd, and only the DFT relaxation tells the two apart. There Nd is trivalent, with its 4f electrons held in the core, so their levels are left out of the gap.", "check_against_measurements": "This method missed its check: for six elements, differences between mean shifts were 0.32 V off, where 0.25 was allowed and predicting no change gives 0.44. That supports a large change's direction, and not its size. The other quantities are unchecked. No measured shift was compared for Ga. No measured shift was compared for Nd.", "limits": "There is no silicon channel, gate metal or fixed charge, and the layer was put at the interface by hand. The potentials have no explicit long-range electrostatics. PET-MAD's energies favour large dipoles more than r²SCAN's do, so it probably exaggerates differences between layers. The slab's free faces can set its gap. The melt's height is fixed by an assumed volume for each oxide, which the added thickness mostly repeats.", "note": "This is one small glass. Its step scatters from glass to glass by 0.6 to 1.2 V, depending on the layer, so only the mean of many is a prediction. A state's shares are as our DFT code divides it among the atoms, and another division would give other shares.", "caution": "Some of these results are doubtful; see the notes after them.", "zero_of_the_shifts": "The blank only adds HfO₂ to HfO₂, which should shift nothing, yet its vacuum step lies 0.26 ± 0.05 V from that of the stack with no layer, for an unknown cause. So the zero of these shifts is unsure by about that much, and those from the blank were mostly more negative than the measured ones. This layer's mean shift is negative from the blank and positive from the stack with no layer, so the calculation doesn't show which way it moves a threshold.", "threshold_shift_of_all_cells_V": {"mean": -0.177, "standard_error": 0.075, "cells": 128, "mean_from_the_stack_with_no_layer": 0.088}, "r2SCAN": {"vacuum_step_hafnia_less_silica_eV": -0.474, "slab_gap_eV": 4.161, "highest_filled_state_shares": {"O": 0.95, "Si": 0.0, "Hf": 0.05, "Ga": 0.0, "Nd": 0.0}, "lowest_empty_state_shares": {"O": 0.6, "Si": 0.08, "Hf": 0.05, "Ga": 0.17, "Nd": 0.1}, "threshold_shift_V": -0.948, "largest_force_left_eV_per_angstrom": 0.113, "dopants": {"Ga": {"effective_coordination_number": 4.19, "oxygen_bond_angstrom": 1.875, "share_of_its_oxygens_on_Si": 0.38, "share_of_its_oxygens_on_Hf": 0.57}, "Nd": {"effective_coordination_number": 4.75, "oxygen_bond_angstrom": 2.381, "share_of_its_oxygens_on_Si": 0.5, "share_of_its_oxygens_on_Hf": 0.33}}, "Si_O_Si_bridges": 43, "oxygens_on_one_Si": 10, "O_O_bonds": 0}, "structure_from_the_learned_potentials": {"cell_angstrom": [10.5, 10.5, 28.0], "elements": "O O Si O O O O O O Si Si O Si Si Si O O O Si O O O Si O O O Si Si O O Si O O O Si O Si O O Si O O O O O Si O Si O Si Si O O Si Si Si O O O O O Si O O O O Si Si O O O O Hf Hf O Hf O O Hf O Hf O O Hf Hf O Hf O Hf O O O O O O Hf O O O O O Hf O Hf O O Hf Hf O O Hf O O O O O O O O O Hf O O O O Hf O O Hf Hf Hf O O Hf O Hf Hf O O O O O Hf O Ga Ga O Ga O Ga O O O O Ga O Nd Nd O O O Ga O O", "tags": "10000100011111010100010000011110100100011101110110011100100100010010101011121212111122212122221111112211112121212221212212112212111122222222112211111111111111111111", "positions_angstrom": [[5.13, 4.449, 9.963], [2.27, 1.735, 8.197], [4.449, 5.534, 6.0], [8.019, 7.15, 5.007], [8.524, 3.012, 6.231], [10.449, 5.075, 10.355], [5.318, 6.712, 5.259], [0.569, 9.319, 8.447], [6.514, 10.289, 7.497], [2.941, 0.788, 9.393], [3.073, 5.318, 13.604], [6.047, 8.572, 9.729], [9.665, 2.479, 12.685], [1.577, 10.051, 11.846], [6.81, 8.898, 8.315], [4.275, 6.174, 14.209], [5.598, 1.404, 5.634], [8.343, 9.052, 8.909], [6.651, 0.181, 5.899], [6.735, 7.722, 7.205], [9.37, 0.597, 7.651], [1.632, 0.236, 13.271], [8.494, 4.187, 7.344], [1.124, 5.967, 8.122], [9.398, 8.479, 6.698], [2.342, 7.92, 6.976], [1.857, 1.486, 6.609], [9.509, 3.765, 10.023], [4.31, 1.359, 10.092], [2.045, 6.472, 12.844], [7.205, 3.95, 11.918], [7.057, 4.287, 8.044], [2.528, 4.677, 9.94], [2.818, 5.676, 5.905], [5.484, 4.293, 8.389], [0.349, 2.844, 13.76], [4.62, 2.615, 6.132], [8.17, 0.663, 5.462], [8.886, 5.684, 6.928], [6.466, 8.94, 11.31], [0.162, 9.268, 11.709], [8.027, 8.592, 11.66], [1.88, 10.378, 6.377], [2.782, 8.909, 11.831], [10.013, 2.593, 11.063], [1.296, 5.68, 9.665], [4.791, 5.529, 7.595], [2.637, 7.352, 11.561], [6.292, 0.071, 11.36], [1.972, 9.331, 7.611], [1.638, 6.504, 6.656], [8.041, 4.228, 10.517], [9.07, 0.998, 13.075], [3.869, 4.968, 10.827], [9.27, 1.555, 6.327], [6.573, 7.714, 5.585], [1.451, 7.087, 10.461], [0.367, 1.914, 6.05], [4.869, 4.063, 5.4], [6.231, 2.688, 11.62], [4.868, 2.918, 7.734], [9.285, 6.987, 6.046], [3.149, 9.836, 8.603], [4.433, 1.214, 12.791], [9.59, 3.572, 8.372], [6.321, 9.27, 5.112], [5.278, 1.354, 11.447], [9.541, 9.507, 7.954], [1.88, 0.557, 10.603], [3.066, 2.214, 5.812], [3.621, 4.393, 12.326], [0.346, 6.641, 5.654], [4.965, 4.291, 18.8], [8.591, 4.442, 18.74], [10.1, 0.373, 19.332], [3.171, 0.679, 21.456], [6.575, 0.432, 19.257], [8.421, 9.771, 20.977], [4.892, 9.543, 18.851], [6.669, 7.366, 22.99], [10.237, 1.684, 17.678], [8.591, 6.111, 17.508], [10.294, 5.666, 19.372], [6.478, 1.683, 17.497], [10.17, 5.926, 21.467], [3.167, 4.552, 22.941], [8.424, 3.262, 22.563], [5.632, 8.23, 12.522], [4.922, 8.514, 22.561], [6.644, 8.37, 19.074], [1.422, 7.043, 21.175], [4.919, 1.797, 21.17], [4.921, 7.045, 21.172], [3.168, 9.803, 22.924], [1.148, 5.483, 17.203], [8.326, 9.633, 18.789], [3.133, 3.166, 19.075], [7.378, 9.993, 14.472], [6.802, 1.807, 15.504], [10.022, 5.669, 14.584], [10.169, 7.365, 22.99], [3.171, 5.926, 21.467], [3.264, 0.427, 19.284], [1.41, 4.222, 18.892], [9.364, 3.538, 16.885], [10.197, 3.101, 19.209], [6.67, 5.929, 21.464], [3.125, 1.673, 17.569], [10.174, 2.112, 22.984], [6.906, 3.248, 18.696], [8.421, 8.516, 22.562], [4.906, 5.693, 17.378], [8.426, 4.521, 20.984], [1.425, 1.796, 21.165], [1.416, 9.768, 20.977], [6.687, 5.671, 19.25], [6.673, 9.808, 22.933], [4.814, 8.177, 17.245], [4.926, 9.769, 20.978], [10.175, 4.555, 22.941], [1.332, 9.451, 18.882], [3.171, 2.109, 22.99], [1.414, 7.948, 17.389], [9.988, 8.418, 18.9], [4.916, 4.519, 20.985], [4.92, 3.262, 22.565], [10.168, 1.078, 15.599], [6.671, 4.555, 22.935], [3.207, 6.989, 17.713], [6.631, 6.99, 17.554], [0.422, 4.328, 15.627], [3.094, 5.687, 19.262], [8.419, 7.045, 21.173], [10.173, 0.677, 21.457], [6.671, 2.115, 22.986], [1.421, 8.512, 22.562], [6.671, 0.68, 21.458], [3.173, 7.363, 22.993], [10.17, 9.806, 22.932], [8.422, 1.796, 21.17], [8.381, 0.752, 17.42], [4.819, 2.88, 17.311], [1.423, 3.261, 22.563], [1.421, 4.517, 20.982], [8.016, 8.418, 15.17], [1.286, 1.322, 14.637], [9.481, 8.43, 14.046], [5.892, 6.678, 13.558], [7.974, 8.606, 16.99], [9.121, 9.682, 12.658], [1.424, 2.912, 17.153], [2.907, 1.319, 15.495], [1.391, 0.398, 17.542], [6.814, 7.036, 15.141], [8.377, 0.945, 15.075], [3.168, 8.385, 19.158], [4.924, 0.217, 14.64], [9.902, 6.64, 12.686], [3.957, 6.595, 11.012], [2.224, 4.55, 14.697], [4.888, 0.347, 17.207], [10.333, 6.873, 17.885], [6.657, 5.346, 12.488], [8.435, 3.518, 12.942]]}, "structure_after_r2SCAN": {"cell_angstrom": [10.5, 10.5, 28.0], "elements": "O O Si O O O O O O Si Si O Si Si Si O O O Si O O O Si O O O Si Si O O Si O O O Si O Si O O Si O O O O O Si O Si O Si Si O O Si Si Si O O O O O Si O O O O Si Si O O O O Hf Hf O Hf O O Hf O Hf O O Hf Hf O Hf O Hf O O O O O O Hf O O O O O Hf O Hf O O Hf Hf O O Hf O O O O O O O O O Hf O O O O Hf O O Hf Hf Hf O O Hf O Hf Hf O O O O O Hf O Ga Ga O Ga O Ga O O O O Ga O Nd Nd O O O Ga O O", "tags": "10000100011111010100010000011110100100011101110110011100100100010010101011121212111122212122221111112211112121212221212212112212111122222222112211111111111111111111", "positions_angstrom": [[5.148, 4.451, 9.949], [2.27, 1.735, 8.197], [4.449, 5.534, 6.0], [8.019, 7.15, 5.007], [8.524, 3.012, 6.231], [10.455, 5.113, 10.327], [5.318, 6.712, 5.259], [0.569, 9.319, 8.447], [6.514, 10.289, 7.497], [2.954, 0.794, 9.369], [3.053, 5.389, 13.52], [6.022, 8.534, 9.69], [9.631, 2.497, 12.557], [1.507, 10.053, 11.706], [6.81, 8.898, 8.315], [4.207, 6.303, 14.14], [5.598, 1.404, 5.634], [8.341, 9.052, 8.906], [6.651, 0.181, 5.899], [6.735, 7.722, 7.205], [9.37, 0.597, 7.651], [1.455, 0.167, 13.146], [8.494, 4.187, 7.344], [1.124, 5.967, 8.122], [9.398, 8.479, 6.698], [2.342, 7.92, 6.976], [1.857, 1.486, 6.609], [9.488, 3.816, 9.996], [4.351, 1.334, 9.994], [2.059, 6.538, 12.723], [7.168, 3.941, 11.86], [7.057, 4.287, 8.044], [2.55, 4.677, 9.923], [2.818, 5.676, 5.905], [5.484, 4.293, 8.389], [0.354, 2.877, 13.565], [4.62, 2.615, 6.132], [8.17, 0.663, 5.462], [8.886, 5.684, 6.928], [6.461, 8.92, 11.253], [0.1, 9.256, 11.493], [8.01, 8.495, 11.587], [1.88, 10.378, 6.377], [2.76, 8.964, 11.68], [9.998, 2.62, 10.957], [1.323, 5.67, 9.649], [4.791, 5.529, 7.595], [2.678, 7.402, 11.457], [6.356, 0.053, 11.245], [1.972, 9.331, 7.611], [1.638, 6.504, 6.656], [8.044, 4.322, 10.5], [9.045, 1.015, 12.857], [3.898, 5.0, 10.793], [9.27, 1.555, 6.327], [6.573, 7.714, 5.585], [1.465, 7.108, 10.386], [0.367, 1.914, 6.05], [4.869, 4.063, 5.4], [6.257, 2.652, 11.482], [4.868, 2.918, 7.734], [9.285, 6.987, 6.046], [3.149, 9.836, 8.603], [4.417, 1.143, 12.635], [9.59, 3.572, 8.372], [6.321, 9.27, 5.112], [5.313, 1.32, 11.344], [9.541, 9.507, 7.954], [1.851, 0.622, 10.539], [3.066, 2.214, 5.812], [3.663, 4.456, 12.288], [0.346, 6.641, 5.654], [4.903, 4.394, 18.403], [8.534, 4.542, 18.341], [10.036, 0.459, 18.931], [3.114, 0.772, 21.042], [6.529, 0.538, 18.858], [8.364, 9.863, 20.563], [4.844, 9.625, 18.456], [6.613, 7.458, 22.576], [10.189, 1.77, 17.326], [8.546, 6.215, 17.11], [10.236, 5.774, 18.974], [6.419, 1.79, 17.148], [10.114, 6.019, 21.053], [3.11, 4.645, 22.527], [8.367, 3.354, 22.15], [5.579, 8.271, 12.461], [4.865, 8.606, 22.147], [6.572, 8.468, 18.698], [1.365, 7.135, 20.761], [4.863, 1.89, 20.756], [4.864, 7.137, 20.758], [3.112, 9.896, 22.51], [1.023, 5.572, 16.808], [8.278, 9.717, 18.412], [3.073, 3.27, 18.679], [7.454, 9.932, 14.121], [6.687, 1.726, 15.125], [9.97, 5.679, 14.094], [10.112, 7.457, 22.576], [3.114, 6.018, 21.053], [3.215, 0.511, 18.887], [1.356, 4.33, 18.487], [9.25, 3.602, 16.505], [10.14, 3.215, 18.817], [6.613, 6.022, 21.05], [3.082, 1.771, 17.202], [10.118, 2.205, 22.57], [6.854, 3.355, 18.316], [8.364, 8.609, 22.148], [4.863, 5.798, 16.994], [8.369, 4.614, 20.57], [1.368, 1.889, 20.751], [1.36, 9.861, 20.563], [6.636, 5.764, 18.85], [6.616, 9.901, 22.519], [4.77, 8.3, 16.794], [4.869, 9.862, 20.564], [10.119, 4.647, 22.528], [1.292, 9.528, 18.478], [3.114, 2.202, 22.576], [1.368, 8.041, 16.977], [9.948, 8.512, 18.5], [4.86, 4.611, 20.571], [4.863, 3.354, 22.152], [10.126, 1.113, 15.307], [6.614, 4.648, 22.521], [3.166, 7.094, 17.276], [6.577, 7.076, 17.184], [0.28, 4.399, 15.253], [3.028, 5.79, 18.828], [8.363, 7.138, 20.759], [10.116, 0.77, 21.043], [6.614, 2.208, 22.572], [1.364, 8.605, 22.148], [6.614, 0.772, 21.045], [3.116, 7.455, 22.579], [10.113, 9.899, 22.518], [8.365, 1.889, 20.757], [8.317, 0.835, 17.011], [4.776, 2.982, 16.932], [1.367, 3.354, 22.149], [1.364, 4.61, 20.568], [8.097, 8.366, 14.884], [1.29, 1.361, 14.441], [9.597, 8.452, 13.856], [5.839, 6.67, 13.43], [7.932, 8.705, 16.658], [9.073, 9.708, 12.539], [1.348, 2.983, 16.764], [2.949, 1.331, 15.178], [1.347, 0.486, 17.168], [6.827, 7.044, 14.933], [8.328, 0.917, 14.859], [3.128, 8.47, 18.731], [4.986, 0.118, 14.455], [10.01, 6.86, 12.287], [3.982, 6.635, 10.897], [2.19, 4.586, 14.551], [4.854, 0.448, 16.85], [10.285, 6.971, 17.483], [6.505, 5.291, 12.396], [8.375, 3.478, 12.877]]}, "notes_on_the_results": {"known_limit": "Where our DFT code holds a lanthanide's 4f shell in the core, it uses pslibrary's PAW files with an added f projector. That projector was set by agreement with VASP, so a repeat in VASP isn't wholly independent. "}, "run_times": ["melt and quench of 2 cells with the learned potential PET-MAD, 64 runs (164 atoms): 2,640 to 5,559 s each on 4 vCPUs (AMD EPYC, Intel Xeon).", "r²SCAN relaxation in our DFT code, 128 runs (164 atoms): 117 to 1,167 s each on 16 vCPUs (AMD EPYC, Intel Xeon).", "HSE06 single point in our DFT code, 4 runs (164 atoms): 481 to 775 s each on 16 vCPUs (AMD EPYC, Intel Xeon)."]}